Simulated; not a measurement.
{"series": "Guests making the same hops into vacancies of amorphous W₅₀Si₂₀N₃₀, in which only the guest changes", "guest": "Bi", "host": "amorphous W₅₀Si₂₀N₃₀", "what": "One Bi atom on a site of W, hopping into a vacancy of that site's element beside it. A real glass needn't diffuse by vacancies, which can close up, above all when it's warm.", "method": "Plane-wave PAW DFT in our DFT code, in neutral cells at the host's own lattice, with a Gaussian smearing of 0.1 eV and no vibrational terms. r²SCAN relaxed the atoms to about 0.025 eV/Å, and ran climbing-image elastic bands to 0.06, at the one k-point (¼, ¼, ¼) and without the program's default test that a top has only one unstable direction. Its energies are single points with a search for lower electronic states, on a shifted 2×2×2 mesh, with a smooth cutoff centred on 510 eV, and are extrapolated to no smearing. PBEsol and RPBE have the same structures, scaled to the host's volume in that functional, with no relaxation or search of their own, so a very low barrier can come out negative. They start from r²SCAN's state, or for a foreign guest from V to Ni afresh, with a moment on it.", "search": "The learned potential PET-MAD-S 1.6 tried 24 random vacancies, each with up to three of its nearest like atoms. 24 stayed open at both ends of a hop with a barrier, and each took its easiest such hop. r²SCAN ran 12 of them for the host's own atom, and these are among those that it confirmed. So they aren't a fair sample of all its sites, and probably favour that atom over a guest. A guest starts from that atom's band. The potential also relaxed three bowed paths for it, and r²SCAN ran the lowest that went another way, if that was about as low. Other neighbours' hops, and the vacancy's way back round the guest, weren't tried.", "definitions": "The substitution energy is that of exchanging a host atom for the guest, with both elements as reservoirs. It and the binding count from any lower state to which the host relaxed once its atom was put back (host_settled_by_eV). A vacancy's formation energy is against its own element too. The binding is positive where the guest makes the vacancy cheaper to form. The barrier is the path's top over its start. The activation over the host's own atom is the guest's barrier, less that atom's on the same hop and less the binding. An element's reference is its crystal, relaxed in each functional: rhombohedral Bi; body-centred cubic W. A rate is (kT/h) exp(−barrier/kT), with that prefactor assumed, for a guest that is already at the start. It ignores the hop back, and so is no rate of diffusion. Neighbours lie within 0.45 Å of the sum of the two covalent radii. Charges and volumes are Bader's, and are null where the program warned of unstable basins at or beside the guest, and for Be, whose charges proved erratic. Moments are Hirshfeld's, and in a host that is otherwise no magnet a small one on the cell alone may be an artefact. atoms_near lists those within 3.6 Å of the guest, by their x, y and z from it in Å. band is at the one k-point, and gives each image's distance of the guest from its start in Å, and its energy in eV. Of the other bands, an unfinished one was usually stopped as too high, so its top is no saddle, and one to no well ends under 0.05 eV below its top. band's_warnings are the program's own codes. estimated_change_at_a_relaxed_volume_eV comes from the pressures and the bulk modulus, and isn't included in any value.", "lab_check": "This sort of host hasn't been checked. In metallic glasses, changes between guests in the main method's mean activation over the host's own atom missed those in measured activation energies of diffusion by 105% of their size.", "known_errors": "Sites differ, and one guest's barriers in one host scatter by a median 60% of their mean. A missed path leaves a barrier too high. Twice as many bowed paths from another seed moved 48 barriers by a mean of 0.000 eV (0.0% of their mean size). Going from the one k-point to the mesh moved 1309 barriers of voids and vacancies by a mean of 0.05 eV (5% of their mean size), and a 3×3×3 mesh then moved 16 voids' barriers by a mean of 0.02 eV (1% of their mean size). VASP's r²SCAN, on the same structures, differed from 23 barriers by a mean of 0.005 eV (0.5% of their mean size). The test of a top's order left 13 voids' barriers unchanged, 12 of them in metallic glasses. Three more, in trial cells of nitrides, gave no comparison, as the repeat found a lower start. No larger cell was tried.", "note": "These cells have only 0.4 to 0.9 N beside each Si, against 2.2 to 3.2 in our W–Si–N glasses with more N. So fast a quench may leave too few Si–N bonds, and the effect on these values is untested.", "the_host": {"cells": "3 periodic cells with no surface, chosen from four or five for a low energy and no strong Bragg peak, though so small a cell can be partly ordered or demixed. Learned potentials quenched them from the melt (NEP89, under 1 GPa, at about 8 and 30 K/ps; PET-MAD-S 1.6 at about 200 K/ps), with springs to keep hot anions from pairing. The learned PET-MAD-S 1.6 annealed each briefly and kept whichever of 340 or more local disturbances, swaps of unlike atoms among them, lowered it, and r²SCAN relaxed it to about zero stress. Such a glass can still settle further, and a deposited film can be more porous, less pure or crystalline.", "atoms_in_a_cell": {"N": 33, "Si": 22, "W": 55}, "in_r²SCAN_without_spin": {"density_g_cm3": 13.04, "one_cell's_rough_bulk_modulus_GPa": 250, "states_at_the_Fermi_level_per_eV_and_atom": 0.35, "mean_Bader_charges_e": {"N": -1.6, "Si": 0.22, "W": 0.87}}}, "over_the_hops": {"on_W_sites": {"substitution_energy_eV": {"count": 3, "mean": {"r²SCAN": 3.66, "PBEsol": 3.49, "RPBE": 3.45}, "r²SCAN's_range": [2.97, 4.23], "r²SCAN's_standard_error": 0.37, "methods'_agreement_beyond_0.05_eV": {"on_each_member's_sign": {"agree": 3, "disagree": 0}, "on_each_pair's_order": {"agree": 3, "disagree": 0}}}, "binding_to_the_vacancy_eV": {"count": 1, "mean": {"r²SCAN": 2.08, "PBEsol": 1.85, "RPBE": 1.89}, "methods'_agreement_beyond_0.05_eV": {"on_each_member's_sign": {"agree": 1, "disagree": 0}}}, "barrier_eV": {"count": 1, "mean": {"r²SCAN": 1.31, "PBEsol": 0.82, "RPBE": 1.23}, "methods'_agreement_beyond_0.05_eV": {"on_each_member's_sign": {"agree": 1, "disagree": 0}}}, "activation_over_the_host's_own_atom_eV": {"count": 1, "mean": {"r²SCAN": -2.93, "PBEsol": -2.95, "RPBE": -2.75}, "methods'_agreement_beyond_0.05_eV": {"on_each_member's_sign": {"agree": 1, "disagree": 0}}}}}, "hops": [{"hop": 1, "cell": 1, "between_sites_of": "W", "no_barrier": "From both sites the guest relaxed to within 1 Å of one place, so it makes no hop between them.", "no_binding": "The host seems to have settled around this guest, and that gain would count as the guest's.", "no_substitution_energy": "The host seems to have settled around this guest, and that gain would count as the guest's.", "doubts": ["At the start, the guest lies over 1 Å from its place in the hop of the host's own atom."], "barrier_of_the_host's_own_atom_eV": {"r²SCAN": 0.62, "PBEsol": 0.72, "RPBE": 0.6}, "vacancy's_formation_energy_with_no_guest_eV": {"r²SCAN": 0.87, "PBEsol": 1.11, "RPBE": 0.58}, "in_r²SCAN": {"with_no_vacancy": {"distance_from_the_site_Å": 0.9, "neighbours": {"W": {"count": 7, "shortest_Å": 2.8, "mean_Å": 3.19}}, "charge_e": 0.33, "volume_Å³": 22.5, "moment_μB": 0.0}, "at_the_start": {"neighbours": {"N": {"count": 2, "shortest_Å": 2.27, "mean_Å": 2.43}, "W": {"count": 6, "shortest_Å": 3.03, "mean_Å": 3.21}}, "charge_e": 0.65, "volume_Å³": 23.2, "moment_μB": 0.0}}}, {"hop": 2, "cell": 2, "between_sites_of": "W", "doubts": ["Some of these results are doubtful; see the notes after them."], "barrier_eV": {"r²SCAN": 1.31, "PBEsol": 0.82, "RPBE": 1.23}, "end_over_start_eV": {"r²SCAN": 0.43, "PBEsol": -0.21, "RPBE": 0.42}, "substitution_energy_eV": {"r²SCAN": 4.23, "PBEsol": 3.92, "RPBE": 3.98}, "binding_to_the_vacancy_eV": {"r²SCAN": 2.08, "PBEsol": 1.85, "RPBE": 1.89}, "activation_over_the_host's_own_atom_eV": {"r²SCAN": -2.93, "PBEsol": -2.95, "RPBE": -2.75}, "barrier_of_the_host's_own_atom_eV": {"r²SCAN": 2.16, "PBEsol": 1.92, "RPBE": 2.09}, "vacancy's_formation_energy_with_no_guest_eV": {"r²SCAN": 1.07, "PBEsol": 1.34, "RPBE": 0.92}, "log10_of_the_hop's_rate_per_s": {"100 °C": {"r²SCAN": -4.8, "PBEsol": 1.9, "RPBE": -3.7, "spread": 6.7}, "400 °C": {"r²SCAN": 3.3, "PBEsol": 7.0, "RPBE": 3.9, "spread": 3.7}}, "in_r²SCAN": {"with_no_vacancy": {"distance_from_the_site_Å": 0.5, "neighbours": {"N": {"count": 1, "shortest_Å": 2.19, "mean_Å": 2.19}, "Si": {"count": 3, "shortest_Å": 2.76, "mean_Å": 2.8}, "W": {"count": 8, "shortest_Å": 2.72, "mean_Å": 3.12}}, "charge_e": 0.21, "volume_Å³": 19.9, "moment_μB": 0.0}, "at_the_start": {"neighbours": {"Si": {"count": 3, "shortest_Å": 2.74, "mean_Å": 2.92}, "W": {"count": 7, "shortest_Å": 2.88, "mean_Å": 3.1}}, "charge_e": 0.1, "volume_Å³": 23.2, "moment_μB": 0.0, "atoms_near": "Si -0.70 -1.62 -2.09; W 1.29 2.55 0.34; W -2.77 -0.91 -0.42; N 2.75 1.02 0.50; Si -2.52 0.72 1.44; W 0.93 -1.82 2.21; Si -1.17 -2.70 0.70; W -0.34 0.96 2.87; N 2.39 -1.28 -1.42; W 1.13 -2.76 -0.82; Si -1.15 2.67 1.12; W -2.54 2.01 -0.88; W 2.35 0.43 2.40; N -1.88 1.19 -2.63; Si 3.41 0.02 -0.83"}, "at_the_top": {"neighbours": {"N": {"count": 1, "shortest_Å": 2.49, "mean_Å": 2.49}, "Si": {"count": 1, "shortest_Å": 3.03, "mean_Å": 3.03}, "W": {"count": 8, "shortest_Å": 2.84, "mean_Å": 3.11}}, "charge_e": 0.54, "volume_Å³": 20.5, "moment_μB": 0.0, "atoms_near": "N 1.26 -0.78 2.00; N -2.45 -0.07 -1.09; N 0.17 -0.78 -2.64; W -0.93 2.61 0.62; W 0.83 1.40 2.32; W 1.94 0.35 -2.14; Si -1.26 -2.75 -0.11; Si 2.57 -1.37 0.95; W 0.82 -2.48 -1.62; W 2.19 2.25 0.00; W -3.04 0.75 0.74; N 1.84 -2.82 0.25; W 0.21 2.91 -1.76; W -1.84 -1.33 -2.58; Si -1.59 1.44 2.84"}, "moving_most_across_the_top": "Si, 4.0 Å from the guest", "at_the_end": {"neighbours": {"W": {"count": 8, "shortest_Å": 2.78, "mean_Å": 3.06}}, "charge_e": 0.38, "volume_Å³": 20.4, "moment_μB": 0.0}, "jump_Å": 2.35, "neighbours_left_behind": 8, "other_atoms_that_moved_over_1_Å": ["Si 1.8", "N 1.2"], "band": [[0.0, 0.0], [0.6, 0.35], [1.1, 0.92], [1.6, 1.21], [2.1, 1.22], [2.1, 1.25], [2.1, 1.17], [2.2, 0.63], [2.4, 0.32]], "moved_with_spin": false, "rise_in_the_cell's_pressure_from_start_to_top_GPa": -2.0, "estimated_change_at_a_relaxed_volume_eV": {"barrier": 0.05}}, "notes_on_the_results": {"doubts": ["The motion across the top is chiefly that of other atoms, so the barrier of the hopping atom's own step may differ.", "At the start, a host atom lies over 1 Å from its place in the hop of the host's own atom.", "At the end, a host atom lies over 1 Å from its place in the hop of the host's own atom."]}}, {"hop": 3, "cell": 2, "between_sites_of": "W", "no_barrier": "From both sites the guest relaxed to within 1 Å of one place, so it makes no hop between them.", "no_binding": "The guest's places with and without the vacancy are 2.3 Å apart, so the difference between two sites would count as binding.", "doubts": ["At the start, the guest lies over 1 Å from its place in the hop of the host's own atom."], "substitution_energy_eV": {"r²SCAN": 3.77, "PBEsol": 3.67, "RPBE": 3.5}, "barrier_of_the_host's_own_atom_eV": {"r²SCAN": 0.49, "PBEsol": 0.6, "RPBE": 0.44}, "in_r²SCAN": {"with_no_vacancy": {"distance_from_the_site_Å": 0.7, "neighbours": {"N": {"count": 3, "shortest_Å": 2.23, "mean_Å": 2.32}, "W": {"count": 6, "shortest_Å": 2.86, "mean_Å": 3.03}}, "charge_e": 0.88, "volume_Å³": 19.2, "moment_μB": 0.0}, "at_the_start": {"neighbours": {"N": {"count": 1, "shortest_Å": 2.25, "mean_Å": 2.25}, "Si": {"count": 1, "shortest_Å": 2.93, "mean_Å": 2.93}, "W": {"count": 6, "shortest_Å": 2.99, "mean_Å": 3.22}}, "charge_e": 0.51, "volume_Å³": 24.0, "moment_μB": 0.0}}}, {"hop": 4, "cell": 3, "between_sites_of": "W", "no_barrier": "From both sites the guest relaxed to within 1 Å of one place, so it makes no hop between them.", "no_binding": "The guest's places with and without the vacancy are 1.3 Å apart, so the difference between two sites might count as binding.", "doubts": ["At the start, the guest lies over 1 Å from its place in the hop of the host's own atom."], "substitution_energy_eV": {"r²SCAN": 2.97, "PBEsol": 2.87, "RPBE": 2.86}, "barrier_of_the_host's_own_atom_eV": {"r²SCAN": 1.58, "PBEsol": 1.82, "RPBE": 1.44}, "vacancy's_formation_energy_with_no_guest_eV": {"PBEsol": 1.72, "RPBE": 1.43}, "in_r²SCAN": {"with_no_vacancy": {"distance_from_the_site_Å": 0.5, "neighbours": {"Si": {"count": 3, "shortest_Å": 2.74, "mean_Å": 2.81}, "W": {"count": 7, "shortest_Å": 2.8, "mean_Å": 3.11}}, "charge_e": 0.22, "volume_Å³": 21.4, "moment_μB": 0.0}, "at_the_start": {"neighbours": {"Si": {"count": 2, "shortest_Å": 2.67, "mean_Å": 2.69}, "W": {"count": 6, "shortest_Å": 2.72, "mean_Å": 3.03}}, "charge_e": -0.02, "volume_Å³": 23.5, "moment_μB": 0.0, "atoms_near": "Si -1.99 -0.97 1.50; Si 0.90 1.21 -2.26; W 2.22 -1.57 0.23; W -2.58 1.24 0.26; W 2.31 1.49 0.91; W 0.02 2.90 0.54; N -1.40 2.67 -0.88; Si -2.99 -0.73 -1.20; N -0.63 -1.72 -2.77; W 0.14 -2.68 2.05; W 1.19 -1.10 -2.97; N 0.99 -3.24 -0.04; N 0.70 -1.11 3.30"}}}], "run_times": ["r²SCAN relaxations and elastic bands in our DFT code, for a hop into a vacancy, 4 runs (109 atoms): 31 to 70 s each on one H200.", "searches for lower electronic states, and single points in r²SCAN, PBEsol and RPBE, in our DFT code, 4 runs (109 atoms): 2,200 to 2,543 s each on 16 vCPUs (AMD EPYC).", "a search for paths on the learned potential PET-MAD-S 1.6, 4 runs (109 atoms): 83 to 656 s each on 4 vCPUs (AMD EPYC, Intel Xeon).", "r²SCAN relaxations and elastic bands in our DFT code, for a hop into a vacancy, 4 runs (109 atoms): 17 to 72 s each on one H100.", "searches for lower electronic states, and single points in r²SCAN, PBEsol and RPBE, in our DFT code, 8 runs (109 to 110 atoms): 31 to 108 s each on one H100.", "r²SCAN relaxations in our DFT code, of a guest on the host's site, 4 runs (110 atoms): 172 to 423 s each on 8 vCPUs (AMD EPYC 9755).", "r²SCAN relaxation of an element's crystal in our DFT code, 2 runs (1 to 2 atoms): 9 to 18 s each on 8 vCPUs (AMD EPYC).", "PBEsol relaxation of an element's crystal in our DFT code, 2 runs (1 to 2 atoms): 7 to 12 s each on 8 vCPUs (AMD EPYC).", "RPBE relaxation of an element's crystal in our DFT code, 2 runs (1 to 2 atoms): 8 to 13 s each on 8 vCPUs (AMD EPYC).", "searches for lower electronic states, and single points in r²SCAN, PBEsol and RPBE, in our DFT code, 3 runs (110 atoms): 29 to 40 s each on one H200."]}